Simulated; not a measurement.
{"formula": "Rh3Ir2Pd", "space_group": "P4/mmm", "property": "Mössbauer parameters", "of": {"nucleus": "193Ir"}, "method": {"name": "r²SCAN", "program": "dft", "known_error": "These runs use's own PAW data, which differ from the ground state's."}, "notes": ["Spin–orbit coupling is left out, which can move the gradients at and beside Ir. In our tests it moved some heavy elements' by next to nothing, and Bi's in Bi₂Se₃ by over half."], "structure": {"cell": {"a": 2.707, "c": 11.53}, "sites": [["Rh", "1a", 0, 0, 0], ["Rh", "2g", 0, 0, 0.3265], ["Ir", "2h", 0.5, 0.5, 0.1671], ["Pd", "1d", 0.5, 0.5, 0.5]], "relaxed_in": "r²SCAN", "starting_structure": "a calculated one from the Alexandria database"}, "values": {"sites": {"Ir": {"isomer_shift_mm_per_s": 0.55, "quadrupole_splitting_mm_per_s": 0.01, "Vzz_1e21_V_per_m2": 0.057, "asymmetry": 0, "Vzz_axis": "along c"}}}, "ground_state": {"method": "r²SCAN", "program": "dft", "energy_above_hull_meV_per_atom": 31, "magnetic_order": "none"}, "notes_on_the_results": {"notes": ["The parameters are for atoms at rest. Velocities are for the γ ray of 73 keV. The splitting has the sign of eQVzz, for the ground level's tabulated quadrupole moment Q of +751 mb (Stone, IAEA, INDC(NDS)-0833, 2021).", "By Löwdin's projections in the DFT code, Ir's d orbitals hold 7.81 electrons, and dxy + dx²−y² − (dxz + dyz)/2 − dz² is −0.02, with z along the axis of Vzz. These counts move charge from anions to cations, so they compare only between sites with like neighbours, and to about 0.03 electron. A positive imbalance makes Vzz more positive, but uneven p orbitals, which aren't counted, often outweigh it.", "The isomer shift is against Ir metal, from the density at the nucleus by a straight line that is fitted to the measured shifts of 7 sites. So few sites make the known error itself unsure, and five of them are complex ions, which we calculated in salts of our own choice."]}, "run_times": {"this_property": ["r²SCAN single point with electric field gradients (6 atoms, 4,410 k-points): 42 s on 4 vCPUs (Intel Xeon).", "r²SCAN single point with electric field gradients on a coarser k-mesh as a check (6 atoms, 2,312 k-points): 60 s on 4 vCPUs (Intel Xeon).", "r²SCAN single point (6 atoms, 972 k-points): 18 s on 4 vCPUs (AMD EPYC).", "Together these used 8.0 vCPU-minutes."]}}